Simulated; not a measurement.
{"title": "AsH₃ forming from AsH₂ and a neighbouring AsH, on bare In₀.₅Ga₀.₅As(110) (after 3 HF)", "sort": "an anion's removal by a neighbour's proton", "process": "chemical etching, by neutral molecules or atoms in a vacuum, with no ions, light or solvent", "equation": "*AsH₂ + *AsH → *As + AsH₃(g)", "notation": "A star marks an atom that is bound to the rest of the solid, a dot a dangling bond, and (g) one molecule or atom in the gas.", "surface": "bare In₀.₅Ga₀.₅As(110). The surface had already been through *Ga + *As + HF(g) → *Ga–F + *As–H. Then came *Ga + *AsH + HF(g) → *Ga–F + *AsH–H. Then came *Ga + *As + HF(g) → *Ga–F + *As–H. Each earlier step gave the lowest such product that a search found, whatever its barrier.", "series": [{"series": "An anion takes a neighbour's proton and leaves (the earlier steps: 3 × HF)", "what_changes": "the surface and its site", "here": "bare In₀.₅Ga₀.₅As(110); AsH₂"}], "method": {"slab": "The slab was cut from the bulk crystal, with 5 atomic layers and a bare, relaxed back. The lowest 2 are held. For this record DFT relaxed all but the 24 held atoms of the slab's 66 (Ga₁₅In₁₅As₃₀H₃F₃), in a periodic cell of 10.16 by 14.35 Å at 90° (1.46 nm²) that is 25 Å high.", "dft": "Plane-wave PAW DFT, with a cutoff of 570 eV (around which the plane waves fade out), a 2×2 mesh of k-points shifted from Γ by 0.5 and 0.5 of a step, Gaussian smearing of 0.01 eV and a dipole correction. Each gas is one molecule in a box, at the same cutoff. Structures were converged on r²SCAN+rVV10's own forces, to 0.03 eV/Å unless a doubt says otherwise, by our optimiser, in which a learned potential only chooses the next point. Each energy is then a single point with a search for lower electronic states, magnetic ones included. The values in HSE06-D3(BJ), rev-vdW-DF2, RPBE and ωB97M-V are such single points on r²SCAN+rVV10's structures, and not those methods' own minima or saddles. RPBE has no dispersion term, so can put a state that dispersion binds, as it does a large adsorbed molecule, far too high.", "search": "Paths were searched with the potential PET-MAD (PET-MAD-S 1.6, learned from r²SCAN without spin), with D3(BJ) added. From 1 choice of reacting atoms it relaxed 95 poses with the bonds half made, tried to climb from 1 of them to saddles, and drove the bonds from 10 other starts, and found 10 paths, repeats included. 3 of the lowest paths were then tried in DFT. The record gives the lowest, preferring those without side reactions. Each saddle has a negative curvature in DFT, and was followed down on both sides. A lower path, or another reaction altogether, may exist. Beside those counts, a second search from 21 new starts, with another learned potential, offered DFT two further paths. The path that is given came from it. The lowest product was also sought by a second search, from new starts.", "zero_point_terms": "They are harmonic, from the vibrations of 16 atoms at and around the reacting bonds, with all the others held."}, "known_errors": ["This sort of step hasn't been checked against measurements. Where 17 saddles from the same search were set against experiments, mostly for small molecules on silicon and metals, r²SCAN+rVV10's energy from the gas was off by 0.38 eV on average (70% of their mean size), and too low in 16.", "In a random 44 steps with a whole barrier, a harder search from another seed moved that by a mean 0.04 eV (3%), and lowered no highest saddle by over 0.05 eV, but in two it found only a barrier 0.3 or 0.5 eV (5 or 48%) higher. Of eight with a partial or stray path, it lowered one by 1.05 eV (75% of those barriers' mean). Of 11 with no barrier, it gave a saddle in one. ", "Energies are electronic ones, extrapolated to no smearing, with no zero-point, thermal or entropy terms and no spin–orbit coupling. They hold for this slab and coverage, and the slab's size wasn't varied for this case.", "A surface that earlier steps prepared may not be in its lowest form. "], "doubts": ["The alloy is modelled as ordered, with alternate cube planes of In and Ga, so that the two alternate along the face's chains.", "Some of these results are doubtful; see the notes after them."], "reacting_bonds": {"mechanism_searched": "A proton moves from AsH to AsH₂, which leaves as AsH₃.", "site_and_mechanism": "directly", "bonds_to_form": ["As49–H66"], "bonds_to_break": ["As51–H66"], "bonds_free_to_break_or_stay": ["As49–In52", "As49–Ga55"]}, "outcome": "One saddle was found on the path. The step's largest rise is from the surface before the step to the products apart.", "values": [{"quantity": "barrier, for a later part of the step", "definition": "The energy of the saddle less that of the surface before the step. The path itself starts 0.49 eV above the latter, and no barrier between those two was calculated.", "eV": {"r²SCAN+rVV10": 0.9, "HSE06-D3(BJ)": 0.93, "rev-vdW-DF2": 0.78, "RPBE": 0.71, "ωB97M-V": 1.13}, "agreement": "The slab's 4 methods with dispersion span 0.35 eV, or 39% of r²SCAN+rVV10's value.", "zero_point_term_to_add_eV": {"r²SCAN+rVV10": -0.09}}, {"quantity": "reverse barrier, for a part of the step", "definition": "The energy of the saddle less that of the path's end.", "eV": {"r²SCAN+rVV10": 0.21, "HSE06-D3(BJ)": 0.21, "rev-vdW-DF2": 0.2, "RPBE": 0.24, "ωB97M-V": 0.46}, "agreement": "The slab's 4 methods with dispersion span 0.26 eV, or 124% of r²SCAN+rVV10's value.", "zero_point_term_to_add_eV": {"r²SCAN+rVV10": -0.11}}, {"quantity": "largest rise", "definition": "Each method's own largest rise from one state to a later one, between the reactants and the products, among the states that it calculated. In r²SCAN+rVV10 it's from the surface before the step to the products apart. In r²SCAN+rVV10 its surface after the step lies 0.33 eV above the lowest product found, so a better way to the gas may need up to that much less.", "eV": {"r²SCAN+rVV10": 1.53, "HSE06-D3(BJ)": 1.79, "RPBE": 0.71, "ωB97M-V": 1.61}, "zero_point_term_to_add_eV": {"r²SCAN+rVV10": -0.06}}, {"quantity": "reaction energy", "definition": "The energy of the products apart less that of the surface before the step. It's negative where the step releases energy. The surface after was relaxed from this path's end, and may not be in its lowest form.", "eV": {"r²SCAN+rVV10": 1.53, "HSE06-D3(BJ)": 1.79, "RPBE": 0.7, "ωB97M-V": 1.61}, "zero_point_term_to_add_eV": {"r²SCAN+rVV10": -0.06}}, {"quantity": "reaction energy to the lowest product found", "definition": "The same equation's energy, to the lowest product of a separate search over sites and conformers, which a learned potential proposed and DFT relaxed. No path to that product was calculated. This case's series take this value. Its route or site: directly. In it As51 is bonded to Ga57, Ga43 and In54; In52 is bonded to F63, F65, As37 and As60; Ga55 is bonded to F61, F65, As46 and As58. The lowest product also has In52–F65 and Ga55–F65 formed, and Ga57–F65 parted, which its energy includes.", "eV": {"HSE06-D3(BJ)": 1.48, "rev-vdW-DF2": 0.94, "RPBE": 0.48, "ωB97M-V": 1.28}}, {"quantity": "reaction energy before anything leaves", "definition": "The energy of the path's end less that of the surface before the step.", "eV": {"r²SCAN+rVV10": 0.69, "HSE06-D3(BJ)": 0.72, "rev-vdW-DF2": 0.58, "RPBE": 0.47, "ωB97M-V": 0.67}, "agreement": "The slab's 4 methods with dispersion agree on the sign, and span 0.14 eV, or 20% of r²SCAN+rVV10's value. RPBE, without dispersion, has the same sign as r²SCAN+rVV10.", "zero_point_term_to_add_eV": {"r²SCAN+rVV10": 0.01}}, {"quantity": "desorption energy of what leaves", "definition": "The energy of the products apart less that of the path's end. It includes the surface's relaxation afterwards, and no barrier to it was searched for. In r²SCAN+rVV10 its surface after the step lies 0.33 eV above the lowest product found, so a better way to the gas may need up to that much less.", "eV": {"r²SCAN+rVV10": 0.84, "HSE06-D3(BJ)": 1.07, "rev-vdW-DF2": 0.62, "RPBE": 0.23, "ωB97M-V": 0.94}, "agreement": "The slab's 4 methods with dispersion agree on the sign, and span 0.45 eV, or 54% of r²SCAN+rVV10's value. RPBE, without dispersion, has the same sign as r²SCAN+rVV10.", "zero_point_term_to_add_eV": {"r²SCAN+rVV10": -0.07}}], "states": {"about": "All of these are r²SCAN+rVV10's, unless a key names another method. An atom's number is its place in the cell, and a bonded neighbour is any atom within about 1.3 times the sum of the covalent radii, which at a saddle can be a mere contact. Energies count from the surface before the step, with any arriving gas far away. An imaginary wavenumber is from DFT's curvature along a direction that the optimiser's model gave, so its size is a lower limit. Stiff vibrations are the harmonic ones above 1300 cm⁻¹, of the atoms around the reacting bonds alone. A slab's gap and edges are those of the whole thin slab at its k-points, surface states and underside included, so they aren't the material's own. Those points omit Γ, so they can overstate even the slab's gap, and serve only to compare states. Where a molecule has no bound empty level, its LUMO is a state of its box. The dipole is the whole cell's, and is positive where its positive end is on top.", "in_order": [{"state": "the surface before the step", "is": "a minimum", "energy_eV": 0.0, "lengths_Å": {"As49–H66": 3.51, "As51–H66": 1.51, "As49–In52": 2.67, "As49–Ga55": 2.53}, "stiff_vibrations_per_cm": [2190, 2231, 2253], "bonded_neighbours_Å": {"As49": "H62 1.50, H64 1.50, Ga55 2.53, In52 2.67", "As51": "H66 1.51, Ga43 2.48, Ga57 2.57, In54 2.63", "In52": "F63 2.28, As60 2.58, As37 2.61, As49 2.67", "Ga55": "F61 1.79, As58 2.43, As46 2.47, As49 2.53", "H66": "As51 1.51"}, "bader_charges_e": {"As49": 0.22, "As51": -0.3, "In52": 0.95, "Ga55": 1.1, "H66": -0.21}, "gap_eV": {"r²SCAN+rVV10": 1.73, "HSE06-D3(BJ)": 2.08}, "band_edges_from_the_vacuum_eV": {"r²SCAN+rVV10": {"highest_filled": -5.6, "lowest_empty": -3.86}, "HSE06-D3(BJ)": {"highest_filled": -5.78, "lowest_empty": -3.69}}, "dipole_e_Å": -0.15}, {"state": "the path's start", "is": "a minimum", "energy_eV": 0.49, "lengths_Å": {"As49–H66": 2.98, "As51–H66": 1.51, "As49–In52": 2.61, "As49–Ga55": 4.65}}, {"state": "the saddle", "is": "a saddle", "energy_eV": 0.9, "lengths_Å": {"As49–H66": 1.79, "As51–H66": 1.83, "As49–In52": 2.65, "As49–Ga55": 4.4}, "angles_deg": {"As51–H66–As49": 161, "In52–As49–H66": 115, "Ga55–As49–H66": 72}, "imaginary_wavenumber_per_cm": 589, "stiff_vibrations_per_cm": [2200, 2250], "bonded_neighbours_Å": {"As49": "H64 1.50, H62 1.51, H66 1.79, In52 2.65", "As51": "H66 1.83, Ga43 2.45, Ga57 2.52, In54 2.59", "In52": "F63 2.29, As60 2.59, As37 2.63, As49 2.65", "Ga55": "F61 1.78, As58 2.38, As46 2.39", "H66": "As49 1.79, As51 1.83"}, "bader_charges_e": {"As49": 0.42, "As51": -0.6, "In52": 1.0, "Ga55": 1.05, "H66": 0.04}, "gap_eV": {"r²SCAN+rVV10": 1.71, "HSE06-D3(BJ)": 2.06}, "dipole_e_Å": -0.14}, {"state": "the path's end", "is": "a minimum", "energy_eV": 0.69, "lengths_Å": {"As49–H66": 1.5, "As51–H66": 2.8, "As49–In52": 2.76, "As49–Ga55": 4.47}, "stiff_vibrations_per_cm": [2215, 2252, 2293], "bonded_neighbours_Å": {"As49": "H64 1.50, H66 1.50, H62 1.51, In52 2.76", "As51": "Ga43 2.43, Ga57 2.48, In54 2.58", "In52": "F63 2.25, As60 2.56, As37 2.59, As49 2.76", "Ga55": "F61 1.79, As58 2.38, As46 2.39", "H66": "As49 1.50"}, "bader_charges_e": {"As49": 0.75, "As51": -0.67, "In52": 1.0, "Ga55": 1.04, "H66": -0.15}, "gap_eV": {"r²SCAN+rVV10": 1.72, "HSE06-D3(BJ)": 2.07}, "dipole_e_Å": 0.05}, {"state": "the surface after the step", "is": "a minimum", "bonded_neighbours_Å": {"As51": "Ga43 2.43, Ga57 2.51, In54 2.60", "In52": "F63 2.18, F61 2.48, As37 2.60, As60 2.62", "Ga55": "F61 1.85, As46 2.38, As58 2.42"}, "bader_charges_e": {"As51": -0.62, "In52": 1.1, "Ga55": 1.01}, "gap_eV": {"r²SCAN+rVV10": 1.67, "HSE06-D3(BJ)": 2.04}, "band_edges_from_the_vacuum_eV": {"r²SCAN+rVV10": {"highest_filled": -5.74, "lowest_empty": -4.08}, "HSE06-D3(BJ)": {"highest_filled": -5.91, "lowest_empty": -3.88}}, "dipole_e_Å": -0.27, "other_bonds_since_the_reactants": "In52–F61 formed"}, {"state": "the leaving gas", "is": "a molecule of AsH₃", "lengths_Å": {"As49–H66": 1.52}, "stiff_vibrations_per_cm": [2191, 2204, 2204], "bonded_neighbours_Å": {"As49": "H64 1.52, H66 1.52, H62 1.52", "H66": "As49 1.52"}, "bader_charges_e": {"As49": 0.75, "H66": -0.25}, "homo_lumo_gap_eV": {"r²SCAN+rVV10": 6.79, "HSE06-D3(BJ)": 6.84}}]}, "structures": {"about": "Positions in Å of the reacting groups and the atoms that hold them, with the vacuum along +z. The minima and saddles are r²SCAN+rVV10's. The slab is periodic in its plane, so two bonded atoms may be printed a cell apart.", "the path's start": "As37 9.40 -1.16 12.57; Ga43 6.95 -1.28 12.51; As46 5.99 0.99 12.52; As49 8.99 -0.54 16.88; As51 5.92 -2.41 14.45; In52 10.34 0.08 14.74; In54 7.19 -4.69 14.28; Ga55 6.52 2.46 14.33; Ga57 3.37 -2.29 14.59; As58 6.08 4.70 15.01; As60 12.96 0.04 14.99; F61 7.55 1.62 15.50; H62 10.23 -1.28 17.37; F63 10.00 2.22 13.85; H64 9.44 0.74 17.55; H66 6.54 -1.66 15.61", "the saddle": "As37 9.37 -1.19 12.51; Ga43 6.90 -1.34 12.59; As46 6.02 0.98 12.53; As49 8.74 -0.70 16.41; As51 6.03 -2.26 14.69; In52 10.45 0.08 14.54; In54 7.13 -4.57 14.27; Ga55 6.47 2.46 14.36; Ga57 3.51 -2.30 14.60; As58 6.06 4.71 15.01; As60 13.00 0.05 15.00; F61 7.39 1.59 15.61; H62 9.53 -1.81 17.06; F63 9.99 2.20 13.84; H64 8.68 0.24 17.58; H66 7.22 -1.41 15.79", "the path's end": "As37 9.31 -1.23 12.49; Ga43 6.83 -1.37 12.66; As46 6.05 0.98 12.53; As49 9.15 -0.29 16.68; As51 6.09 -2.19 14.82; In52 10.56 0.09 14.34; In54 7.07 -4.51 14.28; Ga55 6.51 2.46 14.35; Ga57 3.62 -2.34 14.57; As58 6.07 4.70 15.02; As60 13.04 0.02 14.98; F61 7.53 1.63 15.56; H62 9.81 -1.33 17.55; F63 10.03 2.20 13.81; H64 9.01 0.81 17.69; H66 7.76 -0.84 16.62"}, "notes_on_the_results": {"doubts": ["The path's start lies 0.49 eV above the surface before the step. No path up to it was converged, so a higher saddle may lie there.", "By the path's start As49 and F61 have already moved by over 1 Å, with As49–Ga55 parted. No saddle was located for that, and one may lie higher."]}, "run_times": ["search for the lowest product with the learned potential PET-MAD and D3(BJ), 4 runs (62 to 66 atoms): 134 to 170 s each on 16 vCPUs (AMD EPYC).", "r²SCAN+rVV10 relaxation, with the learned potential PET-MAD choosing the steps, 14 runs (60 to 66 atoms): 40 to 415 s each on 16 vCPUs (AMD EPYC, Intel Xeon).", "r²SCAN+rVV10 single point, with a search for lower electronic states, 18 runs (60 to 66 atoms): 92 to 556 s each on 16 vCPUs (AMD EPYC).", "r²SCAN+rVV10 relaxation of a molecule in the DFT code, with the learned potential PET-MAD choosing the steps, 3 runs (2 to 4 atoms): 11 to 37 s each on 8 vCPUs (AMD EPYC, Intel Xeon).", "r²SCAN+rVV10 single point of a molecule in the DFT code, with a search for lower electronic states, 3 runs (2 to 4 atoms): 17 to 21 s each on 8 vCPUs (AMD EPYC).", "relaxations with the learned potential PET-MAD and D3(BJ), 2 runs (62 to 66 atoms): 66 to 105 s each on 8 vCPUs (AMD EPYC).", "search for the step's paths with the learned potential PET-MAD and D3(BJ) (66 atoms): 601 s on 16 vCPUs (AMD EPYC).", "starts for a second search with the learned potential PET-MAD and D3(BJ) (66 atoms): 142 s on 8 vCPUs (AMD EPYC).", "searches for saddles and their ends with a learned potential, and not DFT (66 atoms): 46 s on one shared H100.", "single points on a second search's paths with the learned potential PET-MAD and D3(BJ) (66 atoms): 62 s on 4 vCPUs (AMD EPYC).", "r²SCAN+rVV10 search for saddles and their ends in the DFT code, with the learned potential PET-MAD choosing the steps (66 atoms): 1,967 s on 16 vCPUs (AMD EPYC).", "first guesses at the step's saddles with the learned potential PET-MAD and D3(BJ) (66 atoms): 252 s on 16 vCPUs (AMD EPYC).", "relaxations with a learned potential, and not DFT (62 atoms): 9 s on one shared H100.", "checks of the proposed structures with the learned potential PET-MAD and D3(BJ) (66 atoms): 33 s on 8 vCPUs (AMD EPYC).", "rev-vdW-DF2 single point, with a search for lower electronic states, 2 runs (62 to 66 atoms): 95 to 143 s each on 16 vCPUs (AMD EPYC).", "RPBE single point, with a search for lower electronic states, 2 runs (62 to 66 atoms): 85 to 143 s each on 16 vCPUs (AMD EPYC, Intel Xeon).", "HSE06-D3(BJ) single point, with a search for lower electronic states (62 atoms): 27 s on one H100.", "ωB97M-V single point, with a search for lower electronic states (62 atoms): 76 s on one H100.", "rev-vdW-DF2 single point of a molecule in the DFT code, with a search for lower electronic states (4 atoms): 20 s on 8 vCPUs (AMD EPYC).", "RPBE single point of a molecule in the DFT code, with a search for lower electronic states (4 atoms): 10 s on 8 vCPUs (AMD EPYC).", "HSE06-D3(BJ) single point of a molecule in the DFT code, with a search for lower electronic states (4 atoms): 23 s on 8 vCPUs (AMD EPYC).", "ωB97M-V single point of a molecule in the DFT code, with a search for lower electronic states (4 atoms): 63 s on 8 vCPUs (AMD EPYC).", "HSE06-D3(BJ) single point, with a search for lower electronic states (66 atoms): 26 s on one H200.", "ωB97M-V single point, with a search for lower electronic states (66 atoms): 71 s on one H200.", "rev-vdW-DF2 single points on 3 structures in the DFT code, with a search for lower electronic states (66 atoms): 357 s on 16 vCPUs (AMD EPYC).", "RPBE single points on 3 structures in the DFT code, with a search for lower electronic states (66 atoms): 330 s on 16 vCPUs (AMD EPYC).", "HSE06-D3(BJ) single points on 3 structures in the DFT code, with a search for lower electronic states (66 atoms): 78 s on one H200.", "ωB97M-V single points on 3 structures in the DFT code, with a search for lower electronic states (66 atoms): 229 s on one H100.", "r²SCAN+rVV10 force constants by finite differences in the DFT code, 4 runs (62 to 66 atoms): 1,385 to 2,152 s each on 16 vCPUs (AMD EPYC).", "r²SCAN+rVV10 force constants by finite differences in the DFT code (4 atoms): 76 s on 8 vCPUs (AMD EPYC)."]}